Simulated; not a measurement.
{"formula": "TiNbN2", "space_group": "P4/mmm", "property": "barrier to an atom's migration", "of": {"atom": "N", "mechanism": "vacancy", "path": "the easiest"}, "method": {"name": "a search for hops in the learned potential PET-MAD, which gave no path to be calculated in r²SCAN", "program": "UPET 0.3.1 and ASE 3.30", "known_error": "Nonmetals' vacancies in metals weren't tested against measurements, but plain r²SCAN missed 15 measured barriers of other vacancies by 0.12 eV on average."}, "notes": ["Within one search, any second potential only recalculates the energies, with no atom moved, and its figures aren't given here."], "caution": "The crystal's structure or ground state is in some doubt; see the notes after the results.", "values": {"barrier_eV": null}, "structure": {"cell": {"a": 3.066, "c": 4.324}, "sites": [["Ti", "1a", 0, 0, 0], ["Nb", "1d", 0.5, 0.5, 0.5], ["N", "1b", 0, 0, 0.5], ["N", "1c", 0.5, 0.5, 0]], "relaxed_in": "r²SCAN", "starting_structure": "an ordered model of a disordered alloy, made by putting other elements into a structure from the Materials Project or the Crystallography Open Database and relaxing it with the learned potential PET-OMat"}, "ground_state": {"method": "r²SCAN", "program": "dft", "energy_above_hull_meV_per_atom": 119, "magnetic_order": "none"}, "notes_on_the_results": {"notes": ["No barrier is given, since the perfect crystal is unstable in the learned potential PET-MAD: relaxed from small random shifts, its atoms end up to 0.1 Å from their sites, and its energy falls by 10 meV per atom, which is too far for the search to follow hops between those sites. That rests on structures that the potential relaxed and DFT didn't.", "The remaining notes are on the crystal's structure and ground state.", "Another structure of this formula, one from the Materials Project in space group R-3m, lies 20 meV per atom below the crystal."]}, "run_times": {"this_property": ["The learned potential PET-MAD, relaxations and nudged elastic bands for a vacancy's hops, unfinished (63 atoms): 14 s on 16 vCPUs (Intel Xeon)."]}}